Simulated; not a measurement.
{"formula": "Ag2ZnSnTe4", "space_group": "I-4", "property": "point defect", "of": {"defect": "Zn on Sn's site"}, "method": {"name": "r²SCAN+rVV10 supercell at one k-point, searched from several starting structures in PBEsol, corrected for its size, and set against HSE06's band edges", "program": "VASP 6.6.1, with our DFT code for the band edges and the permittivity, and pydefect 0.10.1 for the correction"}, "notes": ["Charges from 0 to −2 were calculated, in a supercell of 48 atoms whose images lie 11.8 Å apart. There, at one mean-value k-point, away from Γ, VASP relaxed eight defect structures with PBEsol, and then, with r²SCAN+rVV10, the best at each charge that the defect held. A relaxation stops, often at its first step in the second functional, once it is predicted to gain under 4 meV more in the first or 8 meV in the second, and that gain is counted. One that runs out of steps may have up to 50 meV left. The size correction (after Kumagai and Oba) uses a static permittivity of 11.2 to 11.9 by axis, from our DFT code's perturbation theory with r²SCAN. That functional gives this crystal a direct gap of only 0.45 eV, so the permittivity is a rough one, from a coarse k-mesh that avoids the points of high symmetry.", "The remaining notes are on the crystal's structure and ground state.", "The ground state's two gaps alone don't show whether spin–orbit coupling has inverted the bands.", "r²SCAN+rVV10 puts Cu's and Ag's filled d levels too high, so such a compound's gap is typically 0.6 to 1.1 eV too narrow, and can close.", "With spin–orbit coupling a gap in r²SCAN+rVV10 is usually too narrow, unless the bands are inverted, so it needn't be nearer the real one than the gap without."], "caution": "Some of these results are doubtful; see the notes after them.", "values": {"host_band_gap_eV": 0.88, "stable_charges": [0, -1, -2], "further_charges_may_be_stable": true, "transition_levels": [{"charges": "0/-1", "above_valence_band_eV": 0.03, "below_conduction_band_eV": 0.85, "kind": "probably a shallow acceptor"}, {"charges": "-1/-2", "above_valence_band_eV": 0.29, "below_conduction_band_eV": 0.59}], "formation_energy_with_fermi_level_at_valence_band_top_eV": {"0": 1.32, "-1": 1.35, "-2": 1.64}, "formation_energy_with_fermi_level_in_mid_gap_eV": 0.76, "growth_for_these_energies": {"favours_the_defect": "most", "chemical_potentials_from_elements_at_0_K_eV": {"Zn": -1.07, "Sn": -0.71}, "in_equilibrium_with": ["the phases into which the crystal would decompose, in its place", "elemental Te", "solid Ag₂Te from the Materials Project", "solid ZnTe from the Materials Project", "solid AgSnTe₂ (structure by analogy)"]}, "unpaired_electrons": {"0": 0, "-1": 1, "-2": 0}}, "structure": {"cell": {"a": 6.388, "c": 12.38}, "sites": [["Ag", "2a", 0, 0, 0], ["Ag", "2c", 0, 0.5, 0.25], ["Zn", "2b", 0, 0, 0.5], ["Sn", "2d", 0, 0.5, 0.75], ["Te", "8g", 0.241, 0.2419, 0.3806]], "relaxed_in": "r²SCAN+rVV10", "starting_structure": "a calculated one, made by putting other elements into a structure from the Materials Project or the Crystallography Open Database and relaxing it with the learned potential PET-OMat"}, "ground_state": {"method": "r²SCAN+rVV10", "program": "our DFT code", "energy_above_hull_meV_per_atom": 18, "magnetic_order": "none"}, "notes_on_the_results": {"notes": ["Aligned by the mean electrostatic potential, HSE06's valence-band top lies 0.27 eV below r²SCAN+rVV10's, and its conduction-band bottom 0.19 eV above r²SCAN+rVV10's, whose gap is 0.42 eV with the supercell's settings. These values leave out spin–orbit coupling, which narrows the ground state's gap by 0.18 eV. Unless it is said below, a deep level stays put while those edges move, so its depth changes by that edge's shift.", "At a charge of 0 and −1 the hole has a wide orbital made of the band's own states, so that hole's energy is counted from the valence-band top, and moves with it from r²SCAN to HSE06.", "At a charge of −2, it has 4 Te at 2.62 Å, where Sn had 4 Te at 2.78 Å. At a charge of −1, with one unpaired electron and 38% of the atoms' spin on seven Te, it has 4 Te at 2.61 to 2.64 Å, where Sn had 4 Te at 2.78 Å. At a charge of 0, it has 4 Te at 2.60 to 2.66 Å, where Sn had 4 Te at 2.78 Å.", "These energies put the crystal 18 meV per atom above its competing phases of other formulas, which is within the functional's error, so it is taken as level with them, which narrows the chemical potentials' range or fixes them.", "The following capture's numbers are only for information, and aren't settled, since a carrier has a wide orbital, which so small a cell confines. At a charge of −1 the defect can capture an electron from the conduction-band bottom, which frees 0.59 eV. The atoms then move, by 1.1 amu^½ Å in mass-weighted distance, and give 0.06 eV to phonons, so the emission peaks at 0.53 eV. Of that relaxation, 0.03 eV is the correction for the cell's size, mostly for the ions' polarisation beyond it. The motion and its forces are only those within the cell. They relax too little within the cell for the phonons' energy to be told from noise, but by a classical estimate the band is 0.13 eV wide at half its height at 300 K. As it came, that energy is 17 meV, for a Huang–Rhys factor of 3.3, which is only for information. The two states' parabolas cross 1.3 eV up, which is the classical barrier to capture without light. Any error in HSE06's gap passes into these energies.", "No run was made at a positive charge, since the search stops where PBEsol shows no level of the defect's own for more holes, so such a state isn't ruled out.", "With the Fermi level less than 0.06 eV below the conduction-band bottom its energy is below zero, so it would form until it had pushed the Fermi level back.", "The level (0/−1) is probably shallow, since nearly all of its depth is the correction for the cell's size. This Zn has no valence electron left to give once the defect's charge is −2, so at 0 the further holes are on the host's atoms. Only the nearest neighbours are listed, so longer bonds may be left out."], "on_the_method": {"known_error": "This sort of defect wasn't checked systematically, but donors' levels deeper than 0.1 eV were 0.4 eV from measured ones on average, and anion vacancies' 0.6 eV; formation energies were 0.5 eV off for Schottky and Frenkel pairs, nearly all in halides, and a like calculation of neutral oxygen vacancies was 0.8 eV off."}}, "run_times": {"this_property": ["Our DFT code, r²SCAN single point, 2 runs (8 atoms): 10 s (36 k-points) and 22 s (144 k-points) on 4 vCPUs.", "Our DFT code, r²SCAN single point with band energies, 2 runs (8 atoms, 5×5×5 k-mesh): 15 s (bands at 3 k-points) and 41 s (bands at 80 k-points) on 4 vCPUs.", "Our DFT code, HSE06 single point with band energies (8 atoms, 75 k-points, bands at 1 k-point): 80 s on 16 vCPUs (AMD EPYC).", "Our DFT code, HSE06 single point (8 atoms, 75 k-points): 65 s on 16 vCPUs (AMD EPYC).", "Our DFT code, r²SCAN single point with band energies (8 atoms, 75 k-points, bands at 4 k-points): 7 s on 4 vCPUs (Intel Xeon 6975P-C).", "Our DFT code, r²SCAN DFPT permittivity and Born charges with their ground state (8 atoms, 32 k-points): 1.8 min on 16 vCPUs (AMD EPYC).", "Our DFT code, r²SCAN DFPT Γ-point phonons with their ground state (8 atoms, 32 k-points): 62 min on 4 vCPUs (Intel Xeon Platinum 8488C).", "pydefect, finite-size charge corrections, 9 runs: 2 to 3 s each on 4 vCPUs (AMD EPYC), summing to 24 s.", "Its runs, timed or not, include those on the perfect crystal, and any on an element, but not those behind its hull of competing phases."]}}